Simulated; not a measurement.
{"formula": "CsTl2ScF6", "space_group": "P2_1/c", "property": "orbital make-up of the electronic states", "method": {"name": "r²SCAN, with Löwdin's projections of the states", "program": "our DFT code", "known_error": "In our tests on 61 crystals, our DFT code and VASP agreed within 0.05 eV on a centre and 1 point on a share nine times in ten, but another choice of orbitals often changes a share by 10 to 60% of itself, and typically moves a centre by 0.1 eV, or by 0.3 for an early metal's d and 0.7 for a metal's p."}, "notes": ["Our DFT code projects the states on free atoms' orbitals, made orthogonal by Löwdin's method, and our own script averages over energy, so counts and shares are approximate.", "A shell's centre is the mean energy of the middle 80% of its filled states, over all its element's atoms, and its marks are the means around their 10% and 90% points. Its count includes its share of the bonds, so a formally empty shell has one too.", "What a shell has below the lowest energy that is counted, as in the 2s bands of N, O and F, is left out, so its count can be short.", "Energies are from the valence-band top, and states are counted down to −12 eV, or −17 for Cs 5p and Tl 6s. A shell may have gaps between its marks, so its centre is a mean and needn't be a level. Weight in a distant band can pull a mark far out, and the centre too.", "The shares of the highest filled and the lowest empty state are means over any states that are degenerate with them. Those within 0.3 eV can differ, since a flatter band nearby can outweigh that state.", "The rest of the states lies in shells that aren't named, such as most elements' outer s, or in no orbital, as between the atoms. Most metals' empty p shells aren't projected on, so their neighbours' counts and shares take in part of that weight.", "The empty d shell of Cs isn't projected on, so the other atoms' shares take in part of that weight.", "The d shell of Sc is wide enough to take in part of the neighbours' states, so its weight in the filled states can be too high.", "These states are calculated without spin–orbit coupling, which would split Cs 5p and Tl 6p.", "The remaining notes are on the crystal's structure and ground state.", "The gap of a halide in r²SCAN is typically 25 to 35% too narrow, by our tests.", "With spin–orbit coupling a gap in r²SCAN is usually too narrow, so it needn't be nearer the real one than the gap without."], "structure": {"cell": {"a": 6.143, "b": 7.179, "c": 11.121, "beta": 123.53}, "sites": [["Cs", "2a", 0, 0, 0], ["Tl", "4e", 0.2216, 0.0322, 0.7307], ["Sc", "2d", 0.5, 0, 0.5], ["F", "4e", 0.2053, 0.1379, 0.4944], ["F", "4e", 0.2447, 0.7128, 0.9005], ["F", "4e", 0.3935, 0.1048, 0.3058]], "relaxed_in": "r²SCAN", "starting_structure": "a calculated one from the Alexandria database"}, "values": {"filled_shells": {"Cs 5p": {"electrons_per_atom": 5.9, "centre_eV": -5.97, "lower_mark_eV": -6.0, "upper_mark_eV": -4.6}, "Tl 6s": {"electrons_per_atom": 1.9, "centre_eV": -1.97, "lower_mark_eV": -4.2, "upper_mark_eV": -0.2}, "Tl 6p": {"electrons_per_atom": 0.4, "centre_eV": -2.82, "lower_mark_eV": -5.5, "upper_mark_eV": -1.0}, "Sc 3d": {"electrons_per_atom": 1.0, "centre_eV": -3.07, "lower_mark_eV": -4.0, "upper_mark_eV": -2.2}, "F 2p": {"electrons_per_atom": 5.6, "centre_eV": -2.39, "lower_mark_eV": -3.5, "upper_mark_eV": -1.4}}, "shares_within_0.3_eV_of_the_valence_band_top_percent": {"Tl 6s": 50, "F 2p": 45, "Tl 6p": 3, "Sc 3d": 1, "the rest": 2}, "shares_within_0.3_eV_of_the_conduction_band_bottom_percent": {"Tl 6p": 70, "F 2p": 3, "Sc 3d": 3, "Tl 6s": 1, "the rest": 23}, "shares_of_the_highest_filled_state_percent": {"Tl 6s": 52, "F 2p": 45, "Tl 6p": 2, "the rest": 1}, "shares_of_the_lowest_empty_state_percent": {"Tl 6p": 69, "F 2p": 3, "Sc 3d": 3, "the rest": 26}}, "ground_state": {"method": "r²SCAN", "program": "our DFT code", "energy_above_hull_meV_per_atom": 21, "magnetic_order": "none"}, "notes_on_the_results": {"notes": ["The highest energy at which Cs 5p holds most of the states is −5.87 eV, and the next band begins 1.50 eV above that."]}, "run_times": {"this_property": ["Our DFT code, r²SCAN single point with density of states (20 atoms, 48 k-points, 432-point k-mesh for the density of states): 51 s on 16 vCPUs (Intel Xeon)."]}}